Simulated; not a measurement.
{"formula": "MgGa4O7", "space_group": "C2/c", "property": "Seebeck coefficient against doping and temperature", "of": {"carriers": "electrons"}, "method": {"name": "Boltzmann equation at a constant relaxation time, on HSE06's bands with spin–orbit coupling, as our own script fitted them to its levels and r²SCAN's", "program": "The DFT code and BoltzTraP2 26.3.1", "known_error": "In our only tests with gaps over 1 eV in r²SCAN, on three oxides and TiCoSb, whose gaps reach 2.2 eV, it fell short of all 14 measured coefficients, typically by a third."}, "notes": ["BoltzTraP2 interpolated the bands from 108 k-points that symmetry leaves distinct, and misses further points near the edges by about 2 meV.", "Each mass is that of one parabolic band with as many electrons and the same conductivity or Seebeck coefficient.", "The values without an axis are for grains of all orientations side by side. In so low a symmetry the axes are the conductivity's principal ones, which are found anew at each doping and temperature.", "While one sign of carrier conducts, the coefficient depends on how the relaxation time changes with energy, and not on its length. The second set of values has scattering in proportion to the density of states, which in doped crystals missed measurements by more, nearly always falling short, and sometimes had the wrong sign.", "The highest power factor is sought among the dopings of 10¹⁷ to 10²¹ per cm³ that give the coefficient the carriers' own sign, and leave the Fermi level within 0.5 eV of the gap.", "Doping only moves the Fermi level in the static crystal's bands, which is crude at 10²¹ per cm³. Phonon drag and polarons are left out, and whether the crystal can be so doped or so heated isn't calculated.", "The remaining notes are on the crystal's structure and ground state.", "The gap in r²SCAN is typically 20 to 30% too narrow, by our tests."], "caution": "Some of these results are doubtful; see the notes after them.", "values": {"net_doping_per_cm3": [1e+18, 1e+19, 1e+20, 1e+21], "seebeck_coefficient_microvolt_per_K": {"300 K": [-354, -169, -48, null], "600 K": [-444, -251, -92, null], "900 K": [-498, -302, -128, null]}, "seebeck_coefficient_with_scattering_by_density_of_states_microvolt_per_K": {"300 K": [-306, -130, -29, null], "600 K": [-396, -205, -59, null], "900 K": [-448, -254, -88, null]}, "seebeck_coefficient_by_axis_microvolt_per_K": {"best conducting": {"300 K": [-354, -169, -48, null], "600 K": [-444, -251, -91, null], "900 K": [-498, -302, -128, null]}, "second": {"300 K": [-354, -169, -48, null], "600 K": [-444, -251, -92, null], "900 K": [-498, -303, -129, null]}, "third": {"300 K": [-354, -169, -48, null], "600 K": [-444, -251, -91, null], "900 K": [-498, -302, -128, null]}}, "conductivity_over_relaxation_time_1e18_per_ohm_m_s": {"300 K": [0.082, 0.81, 7.6, null], "600 K": [0.08, 0.79, 7.5, null], "900 K": [0.077, 0.77, 7.4, null]}, "conductivity_over_relaxation_time_by_axis_1e18_per_ohm_m_s": {"best conducting": {"300 K": [0.084, 0.84, 7.9, null], "600 K": [0.082, 0.82, 7.8, null], "900 K": [0.08, 0.79, 7.6, null]}, "second": {"300 K": [0.082, 0.81, 7.6, null], "600 K": [0.079, 0.79, 7.5, null], "900 K": [0.077, 0.77, 7.4, null]}, "third": {"300 K": [0.08, 0.79, 7.4, null], "600 K": [0.077, 0.77, 7.3, null], "900 K": [0.075, 0.75, 7.1, null]}}, "fermi_level_above_the_conduction_band_bottom_eV": {"300 K": [-0.04, 0.04, 0.22, null], "600 K": [-0.14, -0.01, 0.21, null], "900 K": [-0.25, -0.07, 0.19, null]}, "conductivity_mass_in_electron_masses": {"300 K": [0.34, 0.35, 0.37, null], "600 K": [0.35, 0.36, 0.37, null], "900 K": [0.36, 0.37, 0.38, null]}, "seebeck_mass_in_electron_masses": {"300 K": [0.34, 0.34, 0.35, null], "600 K": [0.34, 0.34, 0.35, null], "900 K": [0.35, 0.35, 0.35, null]}, "highest_power_factor_over_relaxation_time_1e10_W_per_m_K2_s": {"300 K": 2.4, "600 K": 6.7, "900 K": 12}, "doping_at_that_power_factor_per_cm3": {"300 K": 2e+19, "600 K": 5e+19, "900 K": 9e+19}, "seebeck_coefficient_at_that_power_factor_microvolt_per_K": {"300 K": -130, "600 K": -132, "900 K": -135}, "gap_of_these_bands_eV": 4.51}, "structure": {"cell": {"a": 12.581, "b": 8.856, "c": 5.471, "beta": 104.97}, "sites": [["Mg", "4e", 0, 0.2194, 0.25], ["Ga", "8f", 0.1212, 0.4359, 0.7133], ["Ga", "8f", 0.1465, 0.0836, 0.8319], ["O", "4e", 0, 0.4541, 0.25], ["O", "8f", 0.1014, 0.2414, 0.6141], ["O", "8f", 0.1053, 0.0849, 0.1302], ["O", "8f", 0.1994, 0.4364, 0.0553]], "relaxed_in": "r²SCAN", "starting_structure": "a guess, made by putting other elements into another crystal's structure, and relaxing or resizing it with learned potentials"}, "ground_state": {"method": "r²SCAN", "program": "dft", "energy_above_hull_meV_per_atom": 41, "magnetic_order": "none"}, "notes_on_the_results": {"notes": ["The bands are r²SCAN's, corrected by a fit to HSE06's own levels at 36 k-points. Near the edges the fit misses a point that is left out of it by about 6 meV, on average.", "The bands have a gap of 4.51 eV, against a gap of 3.36 eV in r²SCAN with spin–orbit coupling.", "Within 0.3 eV of their bottom, the conduction bands have minima at Γ (one valley).", "A null Seebeck coefficient at one doping is where the Fermi level would lie over 0.5 eV beyond the gap, which wasn't calculated."]}, "run_times": {"this_property": ["r²SCAN+SOC single point with band energies, 4 runs (24 atoms, 36 k-points): from 14 s (bands at 6 k-points) to 37 s (bands at 56 k-points) on 16 vCPUs (AMD EPYC), summing to 1.9 min.", "Gaussian-process model of a hybrid's correction to the bands, 3 runs: 1 to 2 s each on 4 vCPUs, summing to 4 s.", "HSE06+SOC single point with band energies, 3 runs (24 atoms, 12 k-points, light settings): from 71 s to 80 s (both of those: bands at 9 k-points) on 32 vCPUs (AMD EPYC), summing to 3.8 min.", "BoltzTraP2, band interpolation and Boltzmann transport (24 atoms, 15 bands, 108 irreducible k-points): 8 s on 4 vCPUs (AMD EPYC).", "BoltzTraP2, band interpolation and search for valleys (24 atoms, 15 bands, 108 irreducible k-points): 3 s on 4 vCPUs (AMD EPYC).", "Together these used 2.6 vCPU-hours."]}}